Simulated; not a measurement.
{"formula": "AgGaS1.792Se0.208", "space_group": "I-42d", "property": "random alloy", "of": {"alloy": "AgGa(S1-xSex)2", "x": 0.104}, "method": {"name": "r²SCAN on a special quasirandom cell of 96 atoms, at 0 K and without the entropy of mixing; the gap is HSE06's without spin–orbit coupling, self-consistent on one k-point, plus what a dense mesh adds in the end members, and with degenerate band edges averaged", "program": "The DFT code, and icet 4.0 for the arrangement", "known_error": "In our tests on 14 alloys of tetrahedral semiconductors, the gap (with spin–orbit coupling, where that was calculated) was on average 0.2 eV narrower than the measured one (mostly at low temperature); outside the nitrides the bowing was on average 0.1 eV off, and usually too small; and six alloys' interaction parameters lay on average 0.03 eV from those fitted to phase diagrams, usually above."}, "notes": ["The distances are means over each shared site's 4 nearest atoms."], "values": {"band_gap_eV": 2.13, "band_gap_with_spin_orbit_eV": 2.12, "gap_type": "direct", "valence_top_at": "Γ", "conduction_bottom_at": "Γ", "bowing_at_this_x_eV": 0.3, "end_members_gaps_in_this_structure_eV": {"AgGaS2": 2.25, "AgGaSe2": 1.4}, "mixing_energy_meV_per_atom": 2.1, "interaction_parameter_eV_per_shared_site": 0.044, "formation_energy_eV_per_atom": -0.622, "density_g_per_cm3": 4.78, "volume_Å3_per_atom": 21.84, "volume_above_vegards_law_percent": -0.1, "mean_nearest_neighbour_distances_Å": {"Ag–S": 2.56, "Ag–Se": 2.66, "Ga–S": 2.29, "Ga–Se": 2.4}}, "structure": {"cell": {"a": 5.782, "c": 10.452}, "sites": [["Ag", "4a", 0, 0, 0], ["Ga", "4b", 0, 0, 0.5], [{"S": 0.896, "Se": 0.104}, "8d", 0.2885, 0.25, 0.125]], "relaxed_in": "r²SCAN", "starting_structure": "one between the relaxed AgGaS2 and AgGaSe2, both begun in the structure of AgGaS2, which is a measured one from the Crystallography Open Database"}, "ground_state": {"method": "r²SCAN", "program": "dft", "energy_above_hull_meV_per_atom": 2}, "notes_on_the_results": {"notes": ["The structure is the supercell's average, in AgGaS2's symmetry, and the atoms lie up to 0.23 Å from its sites. A learned potential took the relaxation's first steps, and DFT finished it.", "The formation energy is relative to fcc Ag, α-Ga, orthorhombic S₈ and trigonal Se."]}, "run_times": {"this_property": ["r²SCAN single point, 2 runs (8 atoms): 9 s (75 k-points, spin-polarised) and 10 s (245 k-points) on 4 vCPUs (AMD EPYC).", "r²SCAN relaxation (8 atoms, 75 k-points, 5 steps): 10 s on 4 vCPUs (AMD EPYC).", "r²SCAN single point with band energies, 2 runs (8 atoms, 75 k-points): 6 s (bands at 3 k-points) and 9 s (bands at 38 k-points) on 4 vCPUs (AMD EPYC).", "The learned potential PET-MAD, first guess at the structure, which DFT may not use (8 atoms): 10 s on 4 vCPUs (Intel Xeon).", "r²SCAN single point, 5 runs (8 atoms): from 15 s (6×6×6 k-mesh) to 23 s (96 k-points) on 4 vCPUs (Intel Xeon), summing to 86 s.", "r²SCAN relaxation (8 atoms, 5×5×5 k-mesh, 4 steps): 18 s on 4 vCPUs (Intel Xeon).", "r²SCAN relaxation (96 atoms, 2×2×2 k-mesh, 4 steps): 2.6 min on 16 vCPUs (Intel Xeon).", "r²SCAN single point with band energies, 4 runs (8 atoms): from 7 s (12 k-points, bands at 4 k-points) to 28 s (5×5×5 k-mesh, bands at 70 k-points) on 4 vCPUs (Intel Xeon), summing to 57 s.", "r²SCAN single point with band energies (96 atoms, 1 k-point, bands at 1 k-point): 42 s on 16 vCPUs (Intel Xeon).", "The learned potential PET-MAD, relaxations of the shaken end members, with the choice of their supercell (96 atoms): 35 s on 4 vCPUs (Intel Xeon).", "HSE06 single point with band energies, 4 runs (8 atoms, bands at 4 k-points): from 21 s (12 k-points) to 43 s (75 k-points) on 16 vCPUs (Intel Xeon), summing to 1.9 min.", "icet and the learned potential PET-MAD, search for a special quasirandom structure, and its relaxation to start DFT from (96 atoms): 32 s on 4 vCPUs (Intel Xeon).", "r²SCAN+SOC single point with band energies, 2 runs (8 atoms, 12 k-points, bands at 4 k-points): 17 to 28 s each on 4 vCPUs (Intel Xeon).", "HSE06 single point with unfolded bands (96 atoms, 1 k-point, bands at 1 k-point): 12 min on 32 vCPUs (Intel Xeon).", "Together these used 8.2 vCPU-hours.", "Its runs, timed or not, include those on its pure end members."]}}